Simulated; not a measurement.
{"title": "Diffusion of Mg through Ti₂AlN, by Al vacancies", "series": ["Guests in Ti₂AlN, on the Al site", "Mg in conducting nitrides, on a metal's site"], "method": "Plane-wave PAW DFT in our DFT code, in a neutral periodic cell of the ideal crystal, of fixed size, at 0 K, with no zero-point energy or spin–orbit coupling. The learned potential PET-OMat-S 1.0 proposed starting structures, and gives none of the values. r²SCAN relaxed them with quicker settings: a 2×2×2 k-mesh, a smearing of 0.2 eV, coarser grids, larger cores for a host's late metals, and plane waves that fade out around 390 eV. r²SCAN's energies are single points at those structures, on a 6×6×5 mesh (interpolated from a coarser one) with that cutoff at 510 eV and a search for lower electronic and magnetic states, and are extrapolated from a smearing of 0.1 eV to none. PBEsol, RPBE and optB86b-vdW gave single points on the coarse mesh, with spin only where r²SCAN has moments and with those structures stretched to each one's own lattice, and take r²SCAN's correction for the mesh.", "search": "The potential found 9 forms and tried 33 paths between them. r²SCAN then made 10 relaxations, screened the saddles that could matter by single points, and made 4 climbing-image elastic bands, from bent starts. No saddle's vibrations were calculated. The search allows one vacancy, within 5.9 Å of the guest, and at most one host atom on a wrong site, so it leaves out clusters of vacancies. This is diffusion through the perfect lattice, while in a real film grain boundaries are often much faster.", "definitions": "The migration barrier is the highest saddle of the lowest path found on which the guest can travel without end, over the defect's lowest form. The pair has to travel as a whole, so the vacancy must also get round the guest, or leave it and come back. A binding energy is positive where the two attract. The activation energies are the highest saddle over the lone guest on its site, with and without the cost of making the vacancy, and hold at low temperature while few guests are paired. But where a vacancy costs less than the binding energy, most guests on these sites are paired in equilibrium, so the one with equilibrium vacancies counts from the pair, and equals the migration barrier. Clusters aren't allowed for. A guest that prefers another sort of site has to pay that difference too. A removed host atom joins its own pure element (hexagonal close-packed Ti; face-centred cubic Al; N₂ gas), so energies for different sites aren't for one equilibrium. A relaxation volume is by how much the defect would swell the crystal at a fixed shape (which the bulk modulus also assumes), and directions are on the conventional cell's three axes.", "known_errors": "Against measurements, the main method's activation energies with equilibrium vacancies, taken at a pure element's chemical potential or midway between the two and not at these records' narrower limits, were 51% off on average (2.25 eV, and at worst 101% too high, for Mo in MoSi₂) for 10 cases in TiC, ZrC, NbC, NiAl, MoSi₂, TiSi₂, CoSi₂ and TiN, and 9 were too high. That misses our mark for the values. The other functionals erred alike. The cell's size and the search's limits explain a part. The rest, which wasn't tested, is probably that real samples are off stoichiometry, and diffuse by clusters of defects or along boundaries. So diffusion in a real film may be many decades faster. The barrier wasn't checked apart from the other terms. In tests, a final mesh 1.6 times as dense moved 9 barriers by 0.01 eV on average (0.4% of their size, and 0.03 eV at most), and 21 vacancies' formation energies by 0.03 eV on average (1.4% of their size, and 0.13 eV at most). Cells of twice the size moved 14 barriers by 0.09 eV on average (3.0% of their size, and 0.39 eV at most), and 12 vacancies' formation energies by 0.07 eV on average (2.3% of their size, and 0.29 eV at most). VASP in our DFT code's place moved 7 barriers by 0.01 eV on average (0.3% of their size, and 0.02 eV at most), and 4 vacancies' formation energies by 0.01 eV on average (0.3% of their size, and 0.02 eV at most). The search can miss a lower path or form. Of 53 routes that a test searched again, twice as hard and with other potentials, 4 ended with a saddle or a resting form over 0.1 eV lower, and 2 with one that much higher, by up to 23% of the barrier. Binding energies are less sure in proportion. The denser mesh moved 7 of them by 0.03 eV on average (9% of their size, and 0.06 eV at most), and the larger cells moved 10 by 0.04 eV (10%, and 0.14 eV at most).", "host": {"name": "Ti₂AlN", "structure": "layered MAX phase", "space_group": "P6_3/mmc (194)", "r²SCAN lattice constants, Å": [2.977, 2.977, 13.621], "r²SCAN bulk modulus, GPa": 167, "supercell": "128 sites, at least 11.91 Å from their images", "formation energy, eV per atom": {"r²SCAN": -1.3, "PBEsol": -1.29, "RPBE": -1.07, "optB86b-vdW": -1.28}, "r²SCAN mean Bader charges, e": {"Ti": 1.36, "Al": -0.84, "N": -1.88}}, "values": {"migration barrier, eV": {"r²SCAN": 0.82, "PBEsol": 0.78, "RPBE": 0.73, "optB86b-vdW": 0.76}, "vacancy's formation energy, eV": {"against pure Al": {"r²SCAN": 3.28, "PBEsol": 3.17, "RPBE": 2.95, "optB86b-vdW": 3.13}}, "activation energy with equilibrium vacancies, eV": {"against pure Al": {"r²SCAN": 4.12, "PBEsol": 3.99, "RPBE": 3.71, "optB86b-vdW": 3.92}}, "binding energy of the lowest pair, eV": {"r²SCAN": -0.03, "PBEsol": -0.04, "RPBE": -0.03, "optB86b-vdW": -0.04}, "activation energy at a fixed concentration of vacancies, eV": {"r²SCAN": 0.85, "PBEsol": 0.82, "RPBE": 0.77, "optB86b-vdW": 0.79}, "r²SCAN binding energy of a pair 5.16 Å apart, eV": -0.03, "the path's highest hop that moves the guest": {"in which": "the guest moves 2.85 Å", "its top over the lowest pair, eV": {"r²SCAN": 0.77, "PBEsol": 0.72, "RPBE": 0.68, "optB86b-vdW": 0.71}}, "directions": "That barrier is for travel within the (0 0 1) plane or any equivalent. No way in all three dimensions was established. A vacancy that goes further than 5.9 Å from the guest wasn't tried, and might open more directions at that barrier.", "agreement": "r²SCAN, PBEsol, RPBE and optB86b-vdW put the migration barrier from 0.73 to 0.82 eV, a spread of 11% of r²SCAN's value."}, "rates": {"about": "Each is log₁₀ of a rate in s⁻¹, as ν exp(−E/kT) with that functional's energy. ν is 4 THz, the frequency in a sine-shaped well of the limiting hop's r²SCAN height, length and mass. That leaves out the entropy and the number of equivalent hops, which can add two or more decades, and an error of 0.1 eV is 0.75 decades at 400 °C.", "one pair's passages over the highest saddle": {"100 °C": {"r²SCAN": 1.5, "PBEsol": 2.1, "RPBE": 2.7, "optB86b-vdW": 2.4}, "400 °C": {"r²SCAN": 6.5, "PBEsol": 6.8, "RPBE": 7.1, "optB86b-vdW": 6.9}, "800 °C": {"r²SCAN": 8.8, "PBEsol": 8.9, "RPBE": 9.2, "optB86b-vdW": 9.1}}}, "the lowest form, in r²SCAN": {"form": "The guest is on a site of Al, 0.0 Å from its centre. Empty site: Al (5.2 Å from the guest).", "guest's nearest atoms' distances, Å": {"Ti": [2.86, 2.86, 2.87, 2.87, 2.87, 2.87], "Al": [2.97, 2.97, 2.99, 2.99, 3.0, 3.0]}, "guest's moment, μB": 0.0, "relaxation volume, Å³": 5.1, "atoms around the guest (x y z from it, Å)": "Ti -1.50 -0.87 2.28; Ti -1.50 -0.86 -2.28; Ti 1.50 -0.87 -2.28; Ti 0.00 1.74 -2.28; Ti 0.00 1.74 2.28; Ti 1.51 -0.87 2.28; Al -1.47 2.58 0.00; Al 1.50 -2.57 0.00; Al 2.99 -0.02 0.00; Al 1.48 2.59 0.00; Al -3.00 -0.04 0.00; Al -1.54 -2.58 0.00"}, "the highest saddle, in r²SCAN": {"on a hop in which": "an atom of Al moves 2.93 Å", "that atom's nearest atoms' distances, Å": {"Al": [2.55, 2.8], "Ti": [2.63, 2.63, 3.0, 3.01, 3.01, 3.02]}, "guest's nearest atoms' distances, Å": {"Ti": [2.86, 2.86, 2.86, 2.86, 2.9, 2.9], "Al": [2.96, 2.97, 2.99, 3.0, 3.01]}, "guest's moment, μB": 0.0, "relaxation volume, Å³": 7.5, "atoms around the guest (x y z from it, Å)": "Ti -1.48 -0.82 -2.30; Ti -1.48 -0.82 2.30; Ti 1.53 -0.81 -2.29; Ti 1.53 -0.81 2.29; Ti 0.01 1.78 -2.28; Ti 0.01 1.78 2.28; Al 1.46 -2.58 0.00; Al 1.46 2.59 0.00; Al -2.99 0.03 0.00; Al 3.00 0.03 0.00; Al -1.46 2.63 0.00"}, "path": {"about": "Energies here are r²SCAN's with the quicker settings, over form A, which is the lowest with the final ones. These hops can be repeated without end, and each round advances the guest by 2.58 Å along [1 2 0] on average.", "forms": {"A": {"energy, eV": 0.0, "form": "The guest is on a site of Al, 0.0 Å from its centre. Empty site: Al (5.2 Å from the guest)."}, "B": {"energy, eV": 0.04, "form": "The guest is on a site of Al, 0.06 Å from its centre. Empty site: Al (2.9 Å from the guest)."}, "C": {"energy, eV": 0.0, "form": "The guest is on a site of Al, 0.0 Å from its centre. Empty site: Al (5.2 Å from the guest)."}}, "hops": [{"from": "A", "to": "B", "in which": "an atom of Al moves 2.91 Å", "top, eV": 0.76}, {"from": "B", "to": "C", "in which": "an atom of Al moves 2.93 Å", "top, eV": 0.79}, {"from": "C", "to": "B", "in which": "an atom of Al moves 2.93 Å", "top, eV": 0.79}, {"from": "B", "to": "B", "in which": "the guest moves 2.85 Å", "top, eV": 0.75}, {"from": "B", "to": "A", "in which": "an atom of Al moves 2.91 Å", "top, eV": 0.76}]}, "run_times": ["r²SCAN relaxation of the perfect supercell, in our DFT code (128 atoms): 70 s on 16 vCPUs (AMD EPYC).", "r²SCAN single points at the full cutoff, on the fine mesh with a search for lower electronic states, and on the coarse mesh, in our DFT code, 2 runs (127 to 128 atoms): 373 to 1,413 s each on 32 vCPUs (AMD EPYC).", "single points in PBEsol, RPBE, optB86b-vdW, in our DFT code, 2 runs (127 to 128 atoms): 147 to 1,229 s each on 8 vCPUs (AMD EPYC).", "relaxations of a reference crystal or molecule in each functional, in our DFT code, 10 runs (1 to 8 atoms): 6 to 39 s each on 8 vCPUs (AMD EPYC, Intel Xeon).", "a search for forms and paths with the learned potential PET-OMat-S 1.0, which only proposes structures (127 atoms): 331 s on 8 vCPUs (AMD EPYC).", "a stretch of the search for the lowest path, which is many r²SCAN relaxations and elastic bands, in our DFT code (127 atoms): 86 s on one H100.", "r²SCAN single points at the full cutoff, on the fine mesh with a search for lower electronic states, and on the coarse mesh, in our DFT code, 6 runs (127 to 128 atoms): 37 to 94 s each on one H100.", "single points in PBEsol, RPBE, optB86b-vdW, in our DFT code, 2 runs (127 to 128 atoms): 14 to 70 s each on one H100.", "a search for single sites' forms with the learned potential PET-OMat-S 1.0, which only proposes structures, 2 runs (127 to 128 atoms): 58 to 326 s each on 4 vCPUs (AMD EPYC).", "r²SCAN relaxations of one site, in our DFT code, 2 runs (127 to 128 atoms): 116 to 142 s each on 8 vCPUs (AMD EPYC, AMD EPYC 9755)."]}